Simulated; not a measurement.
{"formula": "NdB6", "space_group": "Pm-3m", "property": "relaxed structure and ground state", "method": {"name": "revPBE+D3", "program": "our DFT code", "in_general": "The crystal is relaxed with density functional theory in our DFT code, a plane-wave PAW code, using revPBE+D3, with spin. That is revPBE, a GGA functional, with the D3(BJ) correction for dispersion forces. DFT starts from a learned potential's guess (PET-MAD or PET-OMat) where that lies near the starting structure, and from the starting structure too where the guess goes far. A few collinear magnetic orders are tried wherever a moment survives, and the relaxation keeps the starting symmetry unless such an order lowers it. All this is at 0 K, for perfectly ordered crystals, without zero-point energy, spin–orbit coupling or a Hubbard U.", "caveats": ["Holding 4f in the core can leave false steps in formation energy against La and Lu, which keep it in the valence. We haven't measured them in revPBE+D3. A frozen 4f shell overstates the lanthanides' contraction. In our r²SCAN tests against measured cells, insulators' volumes were typically 2% too large with Pr or Nd and 1 to 2% too small with Dy to Tm, against 0.5% too large with Y, La or Lu.", "Our PAW files hold the 4f electrons of Nd in the core, as those of a trivalent ion, so its 4f moments and levels are left out unless a method treats that shell by name."]}, "notes": ["Nd is calculated as trivalent, with its 4f electrons held in the core, so their moment and levels are left out. Its PAW file is pslibrary's, regenerated by Quantum ESPRESSO 7.5's atomic code with an added f projector that was set by agreement with VASP.", "Holding 4f in the core can leave false steps in formation energy against La and Lu, which keep it in the valence. We haven't measured them in revPBE+D3. A frozen 4f shell overstates the lanthanides' contraction. In our r²SCAN tests against measured cells, insulators' volumes were typically 2% too large with Pr or Nd and 1 to 2% too small with Dy to Tm, against 0.5% too large with Y, La or Lu."], "values": {"volume_Å3_per_atom": 9.83, "density_g_per_cm3": 5.05, "formation_energy_eV_per_atom": -0.494, "band_gap_eV": 0.0, "magnetic_order_without_4f_moments": "none"}, "structure": {"cell": {"a": 4.097}, "sites": [["Nd", "1a", 0, 0, 0], ["B", "6f", 0.199, 0.5, 0.5]], "relaxed_in": "revPBE+D3", "starting_structure": "a measured one from the Crystallography Open Database", "before_relaxation": {"space_group": "Pm-3m", "cell": {"a": 4.128}, "sites": [["Nd", "1a", 0, 0, 0], ["B", "6f", 0.207, 0.5, 0.5]]}}, "measured": ["Measured at an unlisted temperature: a = 4.128 Å (Blum and Bertaut, Acta Crystallographica 7, 81, 1954; COD 2311004). The relaxed volume is 2.2% smaller. In the measured cell, the relaxed fractional coordinates put every atom within 0.04 Å of its measured place."], "notes_on_the_results": {"notes": ["Relaxed NdB₆: space group Pm-3m, 7 atoms in the primitive cell, 9.83 Å³ per atom, 5.05 g/cm³", "Neighbours: Nd has 24 B at 3.01 Å. B has 5 B (1 at 1.63 and 4 at 1.74 Å) and 4 Nd at 3.01 Å.", "Formation energy: −0.494 eV per atom, from double hcp Nd (space group P6_3/mmc) and α-rhombohedral B (space group R-3m).", "Magnetism: no moments survive from a start with parallel spins. Nd's 4f moment is left out, since its 4f electrons are held in the core.", "Band gap (revPBE+D3): none, so it is a metal. The density of states at the Fermi level, averaged over about 0.1 eV, is 0.11 per eV per atom."]}, "run_times": {"this_calculation": ["Our DFT code, revPBE+D3 single point, 4 runs (7 atoms): from 2 s (1,372 k-points) to 3 s (128 k-points, spin-polarised) on 4 vCPUs (AMD EPYC), summing to 9 s.", "Our DFT code, revPBE+D3 relaxation (7 atoms, 9×9×9 k-mesh, 4 steps): 6 s on 4 vCPUs (AMD EPYC).", "Our DFT code, revPBE+D3 single point with band energies (7 atoms, 686 k-points, bands at 140 k-points): 3 s on 4 vCPUs (AMD EPYC).", "s-dftd3, D3 dispersion energies at several volumes (7 atoms): 2 s on 4 vCPUs (AMD EPYC).", "Together these used 80 vCPU-seconds."]}}